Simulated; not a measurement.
{"formula": "Ca4ZnSn2", "space_group": "R-3m", "property": "band gap", "method": {"name": "HSE06, without phonons or spin–orbit coupling, but for the values that name the coupling", "program": "dft", "known_error": "In our tests HSE06 closed several narrow gaps, of up to 0.3 eV, and an optical one of 0.75 eV. A zero can also be false where the real crystal has a lower symmetry."}, "values": {"band_gap_eV": 0.0, "band_gap_with_spin_orbit_eV": 0.0}, "structure": {"cell": {"a": 5.335, "c": 26.083}, "sites": [["Ca", "6c", 0, 0, 0.1237], ["Ca", "6c", 0, 0, 0.3739], ["Zn", "3a", 0, 0, 0], ["Sn", "6c", 0, 0, 0.2488]], "relaxed_in": "r²SCAN", "starting_structure": "a calculated one from the Alexandria database"}, "ground_state": {"method": "r²SCAN", "program": "dft", "energy_above_hull_meV_per_atom": 48, "band_gap_eV": 0.0, "band_gap_with_spin_orbit_eV": 0.0, "magnetic_order": "none"}, "notes_on_the_results": {"notes": ["The valence and conduction bands overlap, by at least 0.17 eV.", "When HSE06 is made self-consistent with spin–orbit coupling, any gap is still under 0.05 eV."]}, "run_times": {"this_property": ["HSE06 single point with band energies (7 atoms, 64 k-points, bands at 3 k-points): 17 s on 16 vCPUs (AMD EPYC).", "HSE06+SOC single point with band energies (7 atoms, 64 k-points, bands at 2 k-points): 2.8 min on 16 vCPUs (AMD EPYC).", "Together these used 50 vCPU-minutes."]}}